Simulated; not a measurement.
{"formula": "Sr2Ru3O10", "space_group": "P-1", "property": "refractive index and optical absorption", "method": {"name": "r²SCAN by independent particles, moved to HSE06's gap, without excitons, local fields, phonons or spin–orbit coupling", "program": "dft", "known_error": "We have no test on magnets, and in our tests on 54 other crystals with direct gaps over 1.2 eV, it missed the refractive index measured below the gap by 3% on average."}, "notes": ["The onsets share the error of HSE06's gap. In our one test on a magnet of a 4d or 5d metal HSE06's gap was about 2 eV wider than the measured one, and in 44 magnetic insulators of 3d metals it missed by 0.7 eV on average.", "The remaining notes are on the crystal's structure and ground state.", "r²SCAN can choose the wrong magnetic order, or give one to a crystal that really has none."], "caution": "Some of these results are doubtful; see the notes after them.", "structure": {"cell": {"a": 5.873, "b": 6.193, "c": 6.404, "alpha": 75.56, "beta": 89.77, "gamma": 62.87}, "sites": [["Sr", "2i", 0.3208, 0.3408, 0.8522], ["Ru", "1a", 0, 0, 0], ["Ru", "2i", 0.2526, 0.9964, 0.5002], ["O", "2i", 0.1112, 0.7607, 0.5566], ["O", "2i", 0.1434, 0.6638, 0.0792], ["O", "2i", 0.259, 0.9994, 0.1972], ["O", "2i", 0.2714, 0.974, 0.8086], ["O", "2i", 0.3807, 0.2419, 0.4621]], "relaxed_in": "r²SCAN", "starting_structure": "a calculated one from the Materials Project"}, "values": {"refractive_index_at_long_wavelengths": 2.79, "electronic_permittivity": 7.76, "refractive_index_at_589_nm": 3.27, "refractive_index_at_589_nm_by_polarisation": {"at 47° from b": 2.95, "at 19° from c": 3.37, "at 6° from a": 3.49}, "birefringence_at_long_wavelengths": 0.313, "birefringence_at_589_nm": 0.544, "abbe_number": null, "onset_of_direct_absorption_at_1_per_μm_eV": 1.72, "onset_above_band_gap_eV": 0.22, "onset_of_direct_absorption_at_10_per_μm_eV": 1.84, "direct_absorption_at_589_nm_per_μm": 17, "efficiency_of_an_ideal_solar_cell_0.5_μm_thick_by_direct_absorption_percent": 24.8}, "ground_state": {"method": "r²SCAN", "program": "dft", "energy_above_hull_meV_per_atom": 80, "magnetic_order": "antiferromagnetic"}, "notes_on_the_results": {"notes": ["Every transition is moved up by 1.17 eV, which makes the least direct gap 1.63 eV, as in HSE06. The band gap in HSE06 is 1.50 eV, and without phonons nothing is absorbed between the two.", "The transition across r²SCAN's least direct gap is forbidden or nearly so: its Kane energy 2|p|²/m is under 0.01 eV. The first transition at that point whose mean Kane energy is 1 eV or more lies 2.94 eV higher.", "Some polarisation reaches 1 per μm at 1.70 eV, and at 1.79 eV all of them do, a spread of 0.09 eV.", "Up to 9 eV, the mean ε₂, smoothed, has 5 peaks, of which the lowest in energy and the most prominent are 6.4 at 2.2 eV, 6.9 at 3.3 eV, 6.7 at 4.8 eV and 5.1 at 7.1 eV.", "Light of 589 nm lies above the direct gap, so the index there is the real part of a complex one, which we haven't tested and which can change fast with the wavelength. The mean index doesn't rise from 656 nm to 486, where it is 3.74 and 2.60, so it has no Abbe number.", "Sunlight (AM1.5G) offers 28.9 mA/cm² above the band gap of 1.50 eV, of which a film 500 nm thick on a mirror, with no reflection at its front, absorbs 22.5. With only the radiative loss of a perfect absorber with that gap, a film's efficiency would be 24.8%. That is as uncertain as the absorption near the edge.", "The shift exceeds the gap that it corrects, so the strength of the absorption near the edge is uncertain. Where that absorption is strong, the index is uncertain too, even at long wavelengths. In a magnet one shift for all transitions is crude, and those within an ion's own shell, which colour many such crystals, are missing.", "HSE06 can hold up moments and open a false gap in a compound of a 4d or 5d metal that is really a metal, as many ruthenates and molybdates are.", "The remaining notes are on the crystal's structure and ground state.", "The crystal's relaxation began in space group C2/m with 15 atoms in the primitive cell, and didn't keep that symmetry.", "Without a U, the gap in r²SCAN of a compound with moments on an open d shell can be several times too narrow.", "The ground state leaves out spin–orbit coupling, which is strong on Ru, and can change or remove the moments, and with them the order and any gap."]}, "run_times": {"this_property": ["HSE06 single point with band energies (30 atoms, 18 k-points, bands at 5 k-points, spin-polarised): 16 min on 16 vCPUs (Intel Xeon).", "r²SCAN single point with independent-particle optics, 2 runs (30 atoms, 100 k-points, spin-polarised): 1.8 min (1 k-point for the optics, 85 empty bands) and 43 min (137 empty bands) on 16 vCPUs (Intel Xeon).", "Together these used 16 vCPU-hours."]}}